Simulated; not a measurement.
{"formula": "SnTaSe4", "space_group": "C2/c", "property": "relaxed structure and formation energy", "method": {"name": "r²SCAN+rVV10", "program": "dft", "known_error": "On layered crystals in our tests, it missed measured formation enthalpies by 0.08 eV per atom and volumes by 1.9% on average. Its competing phases and elements may have used any of our builds. Put on one zero, their energies agreed within 0.13 meV per atom in nine of ten, but about one magnetic run in fifty ended in another state."}, "notes": ["The values with spin–orbit coupling rest on a further run, with no atom moved. All the others leave it out.", "The hull is built from a list of measured and predicted phases of these elements, in the same method. Most of those were relaxed by a learned potential and then loosely by DFT, which in a few left the potential's cell as it was.", "In our tests the cohesive energies of 22 transition metals missed by 0.4 eV per atom on average, and a compound carries its elements' errors in proportion.", "The states at the Fermi level are averaged over about 0.1 eV.", "A label such as Se1 counts that element's sites, in the structure's order.", "The formation energy is relative to grey Sn, bcc Ta and trigonal Se.", "Our list of phases has no other structure of this formula, so none was compared."], "values": {"formation_energy_eV_per_atom": -0.579, "energy_above_hull_meV_per_atom": 112, "cohesive_energy_eV_per_atom": 4.35, "band_gap_eV": 0.0, "states_at_fermi_level_per_eV_per_atom": 0.19, "unenhanced_sommerfeld_coefficient_mJ_per_K2_per_mol_of_atoms": 0.45, "density_g_per_cm3": 6.4, "volume_Å3_per_atom": 26.62, "magnetic_order": "none", "formation_energy_with_spin_orbit_eV_per_atom": -0.576, "band_gap_with_spin_orbit_eV": 0.0, "states_at_fermi_level_with_spin_orbit_per_eV_per_atom": 0.2, "dimensions_of_bonding": 2, "is_polar": false, "nearest_neighbours_Å": {"Ta–Se": 2.42, "Sn–Se": 2.68}, "neighbours": {"Sn": "6 Se (2 at 2.68, 2 at 2.85 and 2 at 2.86 Å) [SnSe₆ octahedron, angles 76 to 106°]", "Ta": "6 Se (2 at 2.42, 2 at 2.61 and 2 at 2.72 Å) [TaSe₆ octahedron, uneven bonds, angles 78 to 101°]", "Se1": "2 Ta at 2.61 and 2.72 Å and 2 Sn at 2.85 and 2.86 Å", "Se2": "1 Ta at 2.42 Å and 1 Sn at 2.68 Å (Ta–Se–Sn 98°)"}, "shortest_distances_of_other_pairs_Å": {"Sn–Ta": 3.85}, "lowest_mixture_of_other_formulas": [{"formula": "SnSe2", "space_group": "P-3m1", "share_of_atoms": 0.5, "formation_energy_eV_per_atom": -0.443, "structure_is_from": "the Materials Project"}, {"formula": "TaSe2", "space_group": "P6_3/mmc", "share_of_atoms": 0.5, "formation_energy_eV_per_atom": -0.938, "structure_is_from": "the Materials Project"}], "energy_above_that_mixture_meV_per_atom": 112}, "structure": {"cell": {"a": 7.701, "b": 15.664, "c": 6.479, "beta": 125.16}, "sites": [["Sn", "4e", 0, 0.0896, 0.25], ["Ta", "4e", 0, 0.5824, 0.25], ["Se", "8f", 0.2352, 0.4576, 0.2287], ["Se", "8f", 0.217, 0.3077, 0.7406]], "relaxed_in": "r²SCAN+rVV10", "before_relaxation": {"source": "a calculated one from the Alexandria database", "space_group": "C2/c", "cell": {"a": 7.799, "b": 17.641, "c": 6.544, "beta": 125.37}, "sites": [["Sn", "4e", 0, 0.0789, 0.25], ["Ta", "4e", 0, 0.578, 0.25], ["Se", "8f", 0.2249, 0.4632, 0.2248], ["Se", "8f", 0.2342, 0.326, 0.7716]]}}, "notes_on_the_results": {"notes": ["DFT reaches this structure both by itself and after a learned potential has taken the relaxation's first steps. No distortion of lower symmetry was looked for, except any that an order of spins or orbitals brings, so the crystal may be unstable against one.", "Through its 6 Se, Sn shares edges with 2 Sn and 4 Ta, and corners with 2 Ta. Through its 6 Se, Ta shares edges with 4 Sn and 2 Ta, and corners with 2 Sn.", "The strongest bonds, judged by their lengths, form layers, and the shortest contact between those is Se–Se at 3.58 Å.", "No lower state came from starting with parallel spins.", "Its electrons could fill whole bands, but these overlap the next by at least 1.36 eV."]}, "run_times": {"relaxation_and_ground_state": ["The learned potential PET-MAD, first guess at the structure, which DFT may not use (12 atoms): 15 s on 4 vCPUs (AMD EPYC).", "r²SCAN+rVV10 single point, 2 runs (12 atoms, spin-polarised): 19 s (36 k-points) and 19 s (24 k-points) on 4 vCPUs (AMD EPYC).", "r²SCAN+rVV10 single point, 3 runs (12 atoms, 120 k-points, light settings): from 7 s to 12 s (spin-polarised) on 16 vCPUs (AMD EPYC), summing to 28 s.", "r²SCAN+rVV10 relaxation, 4 runs (12 atoms): from 10 s (48 k-points, 6 steps) to 34 s (128 k-points, 10 steps) on 16 vCPUs (AMD EPYC), summing to 89 s.", "r²SCAN+rVV10 single point with band energies (12 atoms, 144 k-points, bands at 230 k-points): 24 s on 16 vCPUs (AMD EPYC).", "r²SCAN+rVV10 single point with density of states (12 atoms, 63 k-points, 504-point k-mesh for the density of states): 10 s on 16 vCPUs (AMD EPYC).", "r²SCAN+rVV10+SOC single point with density of states (12 atoms, 63 k-points, 504-point k-mesh for the density of states): 49 s on 16 vCPUs (AMD EPYC).", "Together these used 57 vCPU-minutes."]}}